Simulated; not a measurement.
{"formula": "YPS4", "space_group": "P-1", "property": "relaxed structure and formation energy", "method": {"name": "r²SCAN+rVV10", "program": "dft", "known_error": "On layered crystals in our tests, it missed measured formation enthalpies by 0.08 eV per atom and volumes by 1.9% on average. Its competing phases and elements may have used one too. Put on one zero, their energies agreed within 0.13 meV per atom in nine of ten, but about one magnetic run in fifty ended in another state."}, "notes": ["The hull is built from a list of measured and predicted phases of these elements, in the same method. Most of those were relaxed by a learned potential and then loosely by DFT, which in a few left the potential's cell as it was.", "In our tests the cohesive energies of 22 transition metals missed by 0.4 eV per atom on average, and a compound carries its elements' errors in proportion.", "A label such as S1 counts that element's sites, in the structure's order.", "The gap in r²SCAN+rVV10 is typically 20 to 30% too narrow, by our tests."], "structure": {"cell": {"a": 6.401, "b": 6.51, "c": 6.852, "alpha": 86.93, "beta": 87.51, "gamma": 84.22}, "sites": [["Y", "2i", 0.2093, 0.2118, 0.0658], ["P", "2i", 0.302, 0.7589, 0.7957], ["S", "2i", 0.0951, 0.0162, 0.7389], ["S", "2i", 0.1168, 0.523, 0.7635], ["S", "2i", 0.3796, 0.7694, 0.085], ["S", "2i", 0.4403, 0.2582, 0.3804]], "relaxed_in": "r²SCAN+rVV10", "before_relaxation": {"source": "a calculated one from the Alexandria database", "space_group": "P-1", "cell": {"a": 6.462, "b": 6.612, "c": 7.759, "alpha": 88.29, "beta": 87.58, "gamma": 83.42}, "sites": [["Y", "2i", 0.2077, 0.2102, 0.0569], ["P", "2i", 0.3041, 0.7564, 0.8186], ["S", "2i", 0.093, 0.008, 0.7653], ["S", "2i", 0.1232, 0.5206, 0.7931], ["S", "2i", 0.3806, 0.778, 0.074], ["S", "2i", 0.4374, 0.2639, 0.3361]]}}, "values": {"formation_energy_eV_per_atom": -1.22, "energy_above_hull_meV_per_atom": 15, "cohesive_energy_eV_per_atom": 4.59, "band_gap_eV": 2.37, "gap_is_direct": false, "least_direct_gap_eV": 2.46, "density_g_per_cm3": 2.91, "volume_Å3_per_atom": 23.62, "magnetic_order": "none", "dimensions_of_bonding": 2, "is_polar": false, "nearest_neighbours_Å": {"P–S": 2.0, "Y–S": 2.71}, "neighbours": {"Y": "7 S at 2.71 to 2.97 Å", "P": "4 S (1 at 2.00, 2 at 2.06 and 1 at 2.07 Å)", "S1": "1 P at 2.06 Å and 2 Y at 2.79 and 2.82 Å", "S2": "1 P at 2.06 Å and 2 Y at 2.83 and 2.86 Å", "S3": "1 P at 2.07 Å and 2 Y at 2.80 and 2.97 Å", "S4": "1 P at 2.00 Å and 1 Y at 2.71 Å"}, "lowest_mixture_of_other_formulas": [{"formula": "P4S10", "space_group": "P-1", "share_of_atoms": 0.583, "formation_energy_eV_per_atom": -0.209, "structure_is_from": "the Materials Project"}, {"formula": "Y2S3", "space_group": "Pnma", "share_of_atoms": 0.417, "formation_energy_eV_per_atom": -2.427, "structure_is_from": "the Materials Project"}], "energy_above_that_mixture_meV_per_atom": -87}, "measured": ["Measured on YPS4 (I41/acd): volume 22.47 Å³/atom (diffraction)."], "notes_on_the_results": {"notes": ["DFT reaches this structure both by itself and after a learned potential has taken the relaxation's first steps. No distortion of lower symmetry was looked for, except any that an order of spins or orbitals brings, so the crystal may be unstable against one.", "Through its 7 S, Y shares edges with 3 Y and 3 P, and a corner with 1 P. Through its 4 S, P shares edges with 3 Y, and a corner with 1 Y.", "The strongest bonds, judged by their lengths, form layers, and the shortest contact between those is S–S at 3.57 Å.", "The formation energy is relative to hcp Y (ferromagnetic in r²SCAN+rVV10, unlike the real metal; the moments lower that metal by about 40 meV per Y atom), black P (measured enthalpies usually start from red P or else from white P, which lies higher) and orthorhombic S₈.", "The crystal lies 15 meV per atom above another structure of this formula, a measured one (COD 1536859) in space group I4_1/acd. That structure has a formation energy of −1.235 eV per atom and 22.5 Å³ per atom, and is listed with 48 atoms in its primitive cell. On its own mesh of k-points, that structure's gap is 2.6 eV in r²SCAN+rVV10.", "The Y₂S₃ in the mixture lies 10 meV per atom below a measured form, which is in space group P2_1/m (COD 4030479).", "No moments survive from a start with parallel spins.", "The band gap is indirect, from a point near k = (−0.42, 0.04, 0.17) to a point near k = (0.08, 0, 0.28). The least direct gap lies at a point near k = (0.15, 0, 0.42). Here k is in the reciprocal axes of the conventional cell."]}, "run_times": {"relaxation_and_ground_state": ["The learned potential PET-MAD, first guess at the structure, which DFT may not use (12 atoms): 20 s on 4 vCPUs (AMD EPYC).", "r²SCAN+rVV10 single point, 2 runs (12 atoms, 36 k-points, spin-polarised): 8 s each on 16 vCPUs (AMD EPYC).", "r²SCAN+rVV10 relaxation, 4 runs (12 atoms): from 10 s (3×3×3 k-mesh, 7 steps) to 13 s (36 k-points, 9 steps) on 16 vCPUs (AMD EPYC), summing to 43 s.", "r²SCAN+rVV10 single point with band energies, 2 runs (12 atoms, 36 k-points): 7 s (bands at 90 k-points) and 18 s (bands at 130 k-points) on 16 vCPUs (AMD EPYC).", "r²SCAN+rVV10 single point with band energies (12 atoms, 36 k-points, bands at 15 k-points): 11 s on 4 vCPUs (AMD EPYC).", "Together these used 24 vCPU-minutes."]}}